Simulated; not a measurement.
{"formula": "SrB2O4", "space_group": "Pbcn", "property": "surface energy and band edges", "of": {"face": "(1 0 2)", "termination": "half a plane of O, with half a plane of B2O2 at 0.47 Å, half a plane of SrO2 at 0.70 Å, half a plane of B2O2 at 0.93 Å, half a plane of O at 1.40 Å and Sr at 2.29 Å beneath it as cut"}, "method": {"name": "r²SCAN on a slab, with HSE06 for the band edges that are marked so", "program": "dft", "known_error": "In our tests on ten faces, ionisation energies were on average 0.4 eV off in HSE06 and 0.8 in r²SCAN, and up to 1.1 and 1.7 too low (MgO), and seven faces' affinities 0.3 and 0.4 eV off on average, and up to 0.9 and 1.2; the surface energy is untested."}, "notes": ["The band edges are the crystal's own, and leave out the face's states in the gap.", "The cut isn't flat, but goes round some atoms.", "The cut breaks 11.1 Sr–O (2.52 to 2.73 Å) bonds per nm², for the two new faces together.", "The slab is bare and stoichiometric. A learned potential (PET-OMat) chose its cut and starting positions, from which r²SCAN relaxed it, with its middle held. A reconstruction may have been missed.", "The remaining notes are on the crystal's structure and ground state.", "A real form can lie above another if it is made at high pressure or temperature. DFT can also misrank two forms, as r²SCAN puts rutile above anatase, and hcp Co above bcc.", "The gap in r²SCAN is typically 20 to 30% too narrow, by our tests."], "values": {"surface_energy_J_per_m2": 0.54, "ionisation_energy_eV": 6.96, "electron_affinity_eV": 1.32, "ionisation_energy_hse06_eV": 7.85, "electron_affinity_hse06_eV": 1.02, "gap_at_face_eV": 3.8, "filled_surface_states_above_valence_top_eV": 1.33, "empty_surface_states_below_conduction_bottom_eV": 0.51, "tensile_surface_stress_averaged_over_directions_N_per_m": 0.1, "outer_atoms_move_out_from_slab_middle_A": {"O": -0.23}}, "structure": {"cell": {"a": 12.033, "b": 4.343, "c": 6.583}, "sites": [["Sr", "4c", 0, 0.2382, 0.25], ["B", "8d", 0.1943, 0.3305, 0.6262], ["O", "8d", 0.091, 0.2364, 0.5944], ["O", "8d", 0.2112, 0.3503, 0.1471]], "relaxed_in": "r²SCAN", "starting_structure": "a measured one from the Crystallography Open Database", "slab": {"atoms": 168, "thickness_A": 19.0, "surface_cell": {"a": 4.34, "b": 24.95, "gamma": 90.0}}}, "ground_state": {"method": "r²SCAN", "program": "dft", "energy_above_hull_meV_per_atom": 7, "magnetic_order": "none"}, "notes_on_the_results": {"notes": ["The remaining notes are on the crystal's structure and ground state.", "The crystal lies 7 meV per atom above another structure of this formula, one built by analogy with a form of SrB₂S₄, in space group P2_1/c."]}, "run_times": {"this_property": ["The learned potential PET-OMat, first guess at the structure, which DFT may not use (28 atoms): 9 s on 4 vCPUs (AMD EPYC).", "The learned potential PET-OMat, screening and relaxations of candidate slabs, 4 runs: from 2.4 min (at most 128 atoms, 1 face) to 11 min (at most 128 atoms, 13 faces) on 16 vCPUs, summing to 23 min.", "r²SCAN relaxation in a fixed cell (56 atoms, 8 k-points, cell with vacuum, 6 steps): 80 s on 4 vCPUs (Intel Xeon 6975P-C).", "r²SCAN relaxation in a fixed cell, 5 runs (cell with vacuum): from 35 s (84 atoms, 6 k-points, 6 steps) to 99 s (168 atoms, 4 k-points, 6 steps) on 16 vCPUs (AMD EPYC), summing to 5.0 min.", "r²SCAN single point, 6 runs: from 17 s (28 atoms, 40 k-points) to 69 s (84 atoms, 2 k-points, cell with vacuum) on 4 vCPUs, summing to 3.2 min.", "r²SCAN single point, 6 runs (cell with vacuum): from 20 s (112 atoms, 3 k-points) to 74 s (140 atoms, 8 k-points) on 16 vCPUs (AMD EPYC), summing to 4.3 min.", "r²SCAN single point with band energies, 3 runs (cell with vacuum): from 64 s (84 atoms, 10 k-points, bands at 21 k-points) to 2.9 min (168 atoms, 5 k-points, bands at 16 k-points) on 16 vCPUs (AMD EPYC), summing to 6.0 min.", "r²SCAN single point with band energies, 2 runs (28 atoms, 30 k-points, bands at 1 k-point): 14 to 15 s each on 4 vCPUs (AMD EPYC).", "HSE06 single point with band energies (28 atoms, 30 k-points, bands at 1 k-point): 21 s on 16 vCPUs (AMD EPYC).", "HSE06 single point, 2 runs (cell with vacuum): 6.0 min (56 atoms, 3 k-points) and 12 min (84 atoms, 2 k-points) on 16 vCPUs (AMD EPYC).", "HSE06 single point (112 atoms, 3 k-points, cell with vacuum): 49 min on 32 vCPUs (AMD EPYC).", "Together these used 42 vCPU-hours.", "These runs were for 3 cuts of its faces together."]}}